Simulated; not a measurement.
{"formula": "Y2NiAg", "space_group": "Amm2", "property": "Bader charges", "method": {"name": "r²SCAN, with Bader's analysis of the density", "program": "our DFT code", "known_error": "In our tests on over 100 crystals, our DFT code's and VASP's mean charges of an element differed by 0.01 e in the median, and by about 0.3 e at most, in perchlorates, where our DFT code's match a calculation with all the electrons."}, "notes": ["A Bader charge is not an oxidation state: in a salt it's usually smaller, and in an alloy it also counts how the atoms share the space.", "Our own script averages the atoms' charges, and gives any maximum of the density on a bond between two like atoms of a non-metal or metalloid to those atoms.", "Electrons between the atoms, as in an electride, count as an atom's unless the density has a maximum there."], "structure": {"cell": {"a": 4.535, "b": 3.779, "c": 10.44}, "sites": [["Y", "2a", 0, 0, 0], ["Y", "2b", 0.5, 0, 0.2792], ["Ni", "2a", 0, 0, 0.718], ["Ag", "2b", 0.5, 0, 0.5646]], "relaxed_in": "r²SCAN", "starting_structure": "a calculated one from the Alexandria database"}, "values": {"mean_charges_e": {"Y": 1.54, "Ni": -1.53, "Ag": -1.56}, "mean_basin_volumes_Å3": {"Y": 17.4, "Ni": 26.1, "Ag": 28.6}}, "ground_state": {"method": "r²SCAN", "program": "our DFT code", "energy_above_hull_meV_per_atom": 58, "magnetic_order": "none"}, "run_times": {"this_property": ["Our DFT code, r²SCAN single point with Bader charges (4 atoms, 2,352 k-points): 84 s on 4 vCPUs (Intel Xeon)."]}}